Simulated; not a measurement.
{"formula": "Rb3Pa2UAs6", "space_group": "C2/m", "property": "orbital make-up of the electronic states", "method": {"name": "r²SCAN+rVV10, with Löwdin's projections of the states", "program": "our DFT code", "known_error": "In our tests on 61 crystals, our DFT code and VASP agreed within 0.05 eV on a centre and 1 point on a share nine times in ten, but another choice of orbitals often changes a share by 10 to 60% of itself, and typically moves a centre by 0.1 eV, or by 0.3 for an early metal's d and 0.7 for a metal's p."}, "notes": ["Our DFT code projects the states on free atoms' orbitals, made orthogonal by Löwdin's method, and our own script averages over energy, so counts and shares are approximate.", "A shell's centre is the mean energy of the middle 80% of its filled states, over all its element's atoms, and its marks are the means around their 10% and 90% points. Its count includes its share of the bonds, so a formally empty shell has one too.", "Energies are from the valence-band top, and states are counted down to −12 eV, or −17 for Rb 4p, Pa 6d, U 6d, As 4s and As 4p. A shell may have gaps between its marks, so its centre is a mean and needn't be a level. Weight in a distant band can pull a mark far out, and the centre too.", "In reality the 5f states of Pa and U are much changed by spin–orbit coupling and by correlation, which are left out, so their figures are only a rough guide.", "The shares of the highest filled and the lowest empty state are means over any states that are degenerate with them. Those within 0.3 eV can differ, since a flatter band nearby can outweigh that state.", "The rest of the states lies in shells that aren't named, such as most elements' outer s, or in no orbital, as between the atoms. Most metals' empty p shells aren't projected on, so their neighbours' counts and shares take in part of that weight.", "The d shells of Pa and U are wide enough to take in part of the neighbours' states, so their weight in the filled states can be too high.", "These states are calculated without spin–orbit coupling, which would split Rb 4p.", "The remaining notes are on the crystal's structure and ground state.", "Few compounds of Pa have been made, so a missing competing phase is likelier than usual.", "A partly filled 5f shell has several states in r²SCAN, and a calculation can end in one that is up to 0.1 eV per atom above the lowest, with another gap and another ranking of the magnetic orders.", "The ground state's moments on uranium are the spins alone, without the orbital moments that spin–orbit coupling brings. The real moments on uranium, and their order, may be quite different, or they may vanish.", "r²SCAN+rVV10 can choose the wrong magnetic order, or give one to a crystal that really has none."], "caution": "The crystal's structure or ground state is in some doubt; see the notes after the results.", "values": {"filled_shells": {"Rb 4p": {"electrons_per_atom": 6.0, "centre_eV": -11.2, "lower_mark_eV": -11.4, "upper_mark_eV": -10.9}, "Pa 6d": {"electrons_per_atom": 2.9, "centre_eV": null, "lower_mark_eV": null, "upper_mark_eV": -0.9}, "Pa 5f": {"electrons_per_atom": 1.6, "centre_eV": -0.61, "lower_mark_eV": -2.3, "upper_mark_eV": -0.2}, "U 6d": {"electrons_per_atom": 2.7, "centre_eV": null, "lower_mark_eV": null, "upper_mark_eV": -0.8}, "U 5f": {"electrons_per_atom": 2.8, "centre_eV": -0.47, "lower_mark_eV": -1.3, "upper_mark_eV": -0.2}, "As 4s": {"electrons_per_atom": 1.5, "centre_eV": -9.25, "lower_mark_eV": -10.0, "upper_mark_eV": -8.1}, "As 4p": {"electrons_per_atom": 3.7, "centre_eV": -1.3, "lower_mark_eV": -2.5, "upper_mark_eV": -0.3}}, "shares_within_0.3_eV_of_the_valence_band_top_percent": {"As 4p": 49, "U 5f": 28, "Pa 5f": 19, "Pa 6d": 1, "the rest": 3}, "shares_within_0.3_eV_of_the_conduction_band_bottom_percent": {"U 5f": 54, "Pa 5f": 26, "As 4p": 11, "Pa 6d": 5, "As 4s": 1, "the rest": 3}, "shares_of_the_highest_filled_state_percent": {"As 4p": 63, "U 5f": 17, "Pa 5f": 16, "the rest": 4}, "shares_of_the_lowest_empty_state_percent": {"U 5f": 64, "Pa 6d": 13, "Pa 5f": 12, "As 4p": 7, "As 4s": 1, "the rest": 3}, "other_spins_edge_below_the_valence_band_top_eV": 0.09, "other_spins_edge_above_the_conduction_band_bottom_eV": 0.42, "top_and_bottom_have_opposite_spins": true}, "structure": {"cell": {"a": 7.387, "b": 12.795, "c": 8.244, "beta": 107.38}, "sites": [["Rb", "2a", 0, 0, 0], ["Rb", "4g", 0, 0.3332, 0], ["Pa", "4h", 0, 0.1667, 0.5], ["U", "2d", 0, 0.5, 0.5], ["As", "4i", 0.2285, 0, 0.6809], ["As", "8j", 0.2262, 0.3341, 0.6809]], "relaxed_in": "r²SCAN+rVV10", "starting_structure": "a calculated one from the Alexandria database"}, "ground_state": {"method": "r²SCAN+rVV10", "program": "our DFT code", "energy_above_hull_meV_per_atom": 17, "magnetic_order": "ferromagnetic", "kind_of_order_is_decided_in_this_method": false}, "notes_on_the_results": {"notes": ["Part of Pa 6d lies far down, among the s bands, which pull its lower mark down to −9.4 eV, and can pull its centre too, which comes out at −2.76 eV, so neither is given as a value.", "Part of U 6d lies far down, among the s bands, which pull its lower mark down to −9.4 eV, and can pull its centre too, which comes out at −2.74 eV, so neither is given as a value.", "The highest energy at which Rb 4p holds most of the states is −11.01 eV, and the next band begins 0.50 eV above that.", "The remaining notes are on the crystal's structure and ground state.", "The magnetic order is undecided, since the lowest states are too close to rank with confidence. The spins lie 7.4 Å or more apart and hardly couple, so they would be paramagnetic at all but the lowest temperatures.", "At its size, the gap in r²SCAN+rVV10 is typically 20 to 40% too narrow, by our tests, and can be under half the real one."]}, "run_times": {"this_property": ["Our DFT code, r²SCAN+rVV10 single point with density of states (12 atoms, 100 k-points, 567-point k-mesh for the density of states, spin-polarised): 3.0 min on 16 vCPUs (Intel Xeon)."]}}